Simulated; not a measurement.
{"formula": "GeO", "space_group": "Pmn2_1", "property": "large polarons", "method": {"name": "r²SCAN+rVV10, by Fröhlich's model and Feynman's solution of it, from the band masses, the Born charges and the vibrations at Γ, with the response to a field in r²SCAN", "program": "dft", "known_error": "In our tests on six simple semiconductors and halides, the electrons' coupling lay within 20% of the value that follows from measurements in five (listed by Devreese, arXiv:cond-mat/0004497) and was half of it in CuCl (whose measured phonon we took from memory), and holes, edges of d or f bands and compounds of Pb, Bi or Po weren't tested."}, "notes": ["Masses are in electron masses, at the polar phonons' energy from each band edge, and α is the Fröhlich coupling. The model leaves out short-range forces, which can trap a carrier whatever its α.", "Here k is in the reciprocal vectors of the cell that is given.", "The remaining notes are on the crystal's structure and ground state.", "The gap in r²SCAN+rVV10 is typically 20 to 30% too narrow, by our tests."], "caution": "Some of these results are doubtful; see the notes after them.", "values": {"electron_frohlich_coupling": 0.7, "electron_polaron_binding_meV": 48, "electron_polaron_mass_m_e": 0.46, "hole_frohlich_coupling": 0.754, "hole_polaron_binding_meV": 52, "hole_polaron_mass_m_e": 0.54, "mean_longitudinal_polar_phonon_meV": 68}, "structure": {"cell": {"a": 2.962, "b": 4.49, "c": 4.608}, "sites": [["Ge", "2a", 0, 0.2353, 0], ["O", "2a", 0, 0.988, 0.3402]], "relaxed_in": "r²SCAN+rVV10", "starting_structure": "a calculated one from the Alexandria database"}, "ground_state": {"method": "r²SCAN+rVV10", "program": "dft", "energy_above_hull_meV_per_atom": 212, "magnetic_order": "none"}, "notes_on_the_results": {"notes": ["ε∞ is 6.20 and ε₀ is 11.6, and 1/ε∞ − 1/ε₀, as a mean over directions, is 0.0742. The longitudinal polar modes that screen most lie between 51 and 85 meV.", "Electrons, at a point near k = (0.5, 0.15, 0.36): the conductivity mass is 0.41, and α uses ⟨√m⟩² = 0.44. Summed over the polar modes, α is 0.70, and with a mean phonon of 68 meV the length √(ħ/2mω) is 11.3 Å. The polaron is bound by 48.2 meV, and its mass is 0.46. With the band's anisotropy, the coupling is taken to add to the polaron's mass as α = 0.77 would in a round band. By direction and band, the masses run from about 0.27 to 1.0 or more, so one mass stands for them only roughly. Another valley at the zone-boundary point k = (0.5, 0, 0.5), 0.10 eV further from the gap, is left out.", "Holes, at a point near k = (0.24, 0, 0): the conductivity mass is 0.47, and α uses ⟨√m⟩² = 0.51. Summed over the polar modes, α is 0.75, and with a mean phonon of 68 meV the length √(ħ/2mω) is 10.5 Å. The polaron is bound by 51.8 meV, and its mass is 0.54. With the band's anisotropy, the coupling is taken to add to the polaron's mass as α = 0.83 would in a round band. By direction and band, the masses run from about 0.27 to 0.94 or more, so one mass stands for them only roughly.", "With so narrow a calculated gap, ε∞ and a light band's mass can be far off, and the polarons' values with them.", "The remaining notes are on the crystal's structure and ground state.", "Another structure of this formula, one built by analogy with a form of PbO, in space group Pca2_1, lies 42 meV per atom below the crystal."]}, "run_times": {"this_property": ["r²SCAN+rVV10 finite-difference Γ-point phonons with their ground state (4 atoms, 240 k-points): 15 s on 16 vCPUs (Intel Xeon).", "r²SCAN DFPT permittivity and Born charges with their ground state (4 atoms, 240 k-points, further k-points of its own for the field's response): 29 s on 4 vCPUs (AMD EPYC).", "r²SCAN+rVV10 single point with band energies, 6 runs (4 atoms, 144 k-points): from 3 s (bands at 1 k-point) to 10 s (bands at 99 k-points) on 4 vCPUs, summing to 42 s.", "Together these used 8.7 vCPU-minutes."]}}